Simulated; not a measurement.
{"formula": "Fe2Pd4Cu3", "space_group": "C2/m", "property": "plasma frequency and Fermi velocity", "method": {"name": "r²SCAN", "program": "The DFT code and BoltzTraP2 26.3.1", "known_error": "In our tests on 28 metals, its plasma frequencies missed the measured ones by 13% in the median and were mostly too high, most of all in the magnets Fe and FeSn, at 1.7 and 2.6 times the measured."}, "notes": ["BoltzTraP2 interpolated the bands from 3682 irreducible k-points. The sums over the Fermi surface are at 300 K, without spin–orbit coupling. The plasma frequency is Drude's, unscreened. All electrons are taken to have one mean free path λ, which isn't calculated. Correlations that make electrons heavier are left out.", "These are the figures of the magnetic order that is given, and can change much with that order.", "The remaining notes are on the crystal's structure and ground state.", "r²SCAN puts the magnetic metals Cr, Fe and Co too low in energy beside many of their compounds, so one that has been made can seem unstable, most of all where that element is among its competing phases.", "r²SCAN can give a metal moments that are too large, or that the real one lacks, and can choose the wrong order."], "values": {"plasma_frequency_eV": 5.29, "rms_fermi_velocity_1e5_m_per_s": 5.81, "resistivity_times_mean_free_path_1e-16_ohm_m2": 12.9, "lowest_plasma_frequency_eV": 4.77, "highest_plasma_frequency_eV": 5.9, "resistivity_times_mean_free_path_along_best_axis_1e-16_ohm_m2": 10.8, "resistivity_times_mean_free_path_along_worst_axis_1e-16_ohm_m2": 14.8, "spin_polarisation_of_current_percent": 66}, "structure": {"cell": {"a": 8.122, "b": 3.834, "c": 7.926, "beta": 104.27}, "sites": [["Fe", "4i", 0.3281, 0, 0.7744], ["Pd", "4i", 0.0097, 0, 0.3322], ["Pd", "4i", 0.335, 0, 0.1125], ["Cu", "2a", 0, 0, 0], ["Cu", "4i", 0.3361, 0, 0.4506]], "relaxed_in": "r²SCAN", "starting_structure": "a calculated one from the Alexandria database"}, "ground_state": {"method": "r²SCAN", "program": "dft", "energy_above_hull_meV_per_atom": 34, "magnetic_order": "ferromagnetic"}, "notes_on_the_results": {"notes": ["The plasma frequency is 5.90 eV at 2° from [10−1], 5.14 along [101] and 4.77 along b, with a root mean square of 5.29.", "The resistivity times λ is 10.8 × 10⁻¹⁶ Ω m² at 13° from [10−1], 13.8 along b and 14.8 at 12° from [101], with a harmonic mean of 12.9.", "The mean plasma frequency is 4.81 eV for the majority spin and 2.20 eV for the minority spin, which add in squares. In these sums the two spins have 0.12 and 0.30 states per eV and atom, with root-mean-square velocities of 10.0 and 2.84 × 10⁵ m/s. With one relaxation time, the current's spin polarisation is 66%, in favour of the majority spin."]}, "run_times": {"this_property": ["r²SCAN single point with band energies, 18 runs (9 atoms, 768 k-points, spin-polarised): from 27 s (bands at 164 k-points) to 1.7 min (bands at 409 k-points) on 16 vCPUs, summing to 13 min.", "BoltzTraP2, band interpolation and Boltzmann transport, 3 runs (9 atoms, 11 bands): from 42 s (1,214 irreducible k-points) to 52 s (513 irreducible k-points) on 4 vCPUs (AMD EPYC), summing to 2.4 min.", "BoltzTraP2, band interpolation and Boltzmann transport (9 atoms, 11 bands, 3,682 irreducible k-points): 50 s on 32 vCPUs (AMD EPYC).", "Together these used 4.2 vCPU-hours."]}}